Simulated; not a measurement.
{"formula": "SrIrF6", "space_group": "Fm-3m", "property": "orbital make-up of the electronic states", "method": {"name": "r²SCAN, with Löwdin's projections of the states", "program": "our DFT code", "known_error": "In our tests on 61 crystals, our DFT code and VASP agreed within 0.05 eV on a centre and 1 point on a share nine times in ten, but another choice of orbitals often changes a share by 10 to 60% of itself, and typically moves a centre by 0.1 eV, or by 0.3 for an early metal's d and 0.7 for a metal's p."}, "notes": ["Our DFT code projects the states on free atoms' orbitals, made orthogonal by Löwdin's method, and our own script averages over energy, so counts and shares are approximate.", "A shell's centre is the mean energy of the middle 80% of its filled states, over all its element's atoms, and its marks are the means around their 10% and 90% points. Its count includes its share of the bonds, so a formally empty shell has one too.", "What a shell has below the lowest energy that is counted, as in the 2s bands of N, O and F, is left out, so its count can be short.", "Energies are from the valence-band top, and states are counted down to −12 eV. A shell may have gaps between its marks, so its centre is a mean and needn't be a level. Weight in a distant band can pull a mark far out, and the centre too.", "The shares of the highest filled and the lowest empty state are means over any states that are degenerate with them. Those within 0.3 eV can differ, since a flatter band nearby can outweigh that state.", "The rest of the states lies in shells that aren't named, such as most elements' outer s, or in no orbital, as between the atoms. Most metals' empty p shells aren't projected on, so their neighbours' counts and shares take in part of that weight.", "The empty d shell of Sr is projected on for the shares, and not for the counts.", "The d shell of Sr is wide enough to take in part of the neighbours' states, so its weight in the filled states can be too high.", "These states are calculated without spin–orbit coupling, which would split Ir 5d.", "The remaining notes are on the crystal's structure and ground state.", "With spin–orbit coupling a gap in r²SCAN is usually too narrow, so it needn't be nearer the real one than the gap without.", "The magnetic orders were compared without spin–orbit coupling, which is strong on Ir, and can change which is lowest.", "r²SCAN can choose the wrong magnetic order, or give one to a crystal that really has none."], "caution": "The crystal's structure or ground state is in some doubt; see the notes after the results.", "values": {"filled_shells": {"Ir 5d": {"electrons_per_atom": 6.4, "centre_eV": -3.27, "lower_mark_eV": -7.2, "upper_mark_eV": -0.1}, "F 2p": {"electrons_per_atom": 5.6, "centre_eV": -4.57, "lower_mark_eV": -6.7, "upper_mark_eV": -2.9}}, "shares_within_0.3_eV_of_the_valence_band_top_percent": {"Ir 5d": 67, "F 2p": 31, "Sr 4d": 1, "the rest": 1}, "shares_within_0.3_eV_of_the_conduction_band_bottom_percent": {"Ir 5d": 72, "F 2p": 26, "Sr 4d": 1, "the rest": 1}, "shares_of_the_highest_filled_state_percent": {"Ir 5d": 66, "F 2p": 33, "the rest": 1}, "shares_of_the_lowest_empty_state_percent": {"Ir 5d": 74, "F 2p": 22, "Sr 4d": 4}, "other_spins_edge_below_the_valence_band_top_eV": 0.26, "other_spins_edge_above_the_conduction_band_bottom_eV": 2.67, "top_and_bottom_have_opposite_spins": false}, "structure": {"cell": {"a": 8.681}, "sites": [["Sr", "4a", 0, 0, 0], ["Ir", "4b", 0.5, 0.5, 0.5], ["F", "24e", 0.2766, 0, 0]], "relaxed_in": "r²SCAN", "starting_structure": "a calculated one from the Alexandria database"}, "ground_state": {"method": "r²SCAN", "program": "our DFT code", "energy_above_hull_meV_per_atom": 47, "magnetic_order": "ferromagnetic", "kind_of_order_is_decided_in_this_method": false}, "notes_on_the_results": {"notes": ["The remaining notes are on the crystal's structure and ground state.", "The crystal lies 47 meV per atom above another structure of this formula, one built by analogy with a form of BaIrF₆, in space group P-1.", "The magnetic order is undecided, since the lowest states are too close to rank with confidence.", "The gap depends on the order: in r²SCAN and on the same k-points, another state, with opposed spins and no net moment, has a gap that is 0.07 eV wider.", "A distortion to a lower symmetry shifts atoms by up to 0.04 Å, which is averaged out in the structure that is given.", "Without a U, the gap in r²SCAN of a compound with moments on an open d shell can be several times too narrow.", "Spin–orbit coupling takes the ground state's largest spin moment from 0.52 to 0.03 μB."]}, "run_times": {"this_property": ["Our DFT code, r²SCAN single point with density of states, 2 runs (16 atoms, 100 k-points, 567-point k-mesh for the density of states, spin-polarised): 30 to 35 s each on 16 vCPUs (AMD EPYC).", "Of these, the runs added for the analysis of the shells (methods run: r²SCAN) used 9.3 vCPU-minutes.", "Of these, the runs added for the analysis of the band edges (methods run: r²SCAN) used 8.0 vCPU-minutes.", "A calculation may also rest on runs that weren't added for it."]}}